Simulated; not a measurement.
{"formula": "Cu2Co3Mn3O16", "space_group": "Cm", "property": "electric field gradients and quadrupole couplings", "method": {"name": "r²SCAN+U (U = 3 eV on Cu, 2.3 eV on Co and 1.7 eV on Mn)", "program": "dft", "known_error": "In our tests on 74 crystals, none a known magnet or with a U, 83 quadrupole couplings lay typically 10% from the measured ones, but small ones can be far off, and in four salts with nearly degenerate d orbitals Fe's Mössbauer splittings were mostly 1.6 to 3 times too large."}, "notes": ["The gradients are for atoms at rest. Vzz is the tensor's principal value of largest size. A coupling is the size of eQVzz/h, for the isotope's tabulated quadrupole moment Q (Stone, IAEA, INDC(NDS)-0833, 2021). A site's number counts its element's sites in the structure's order.", "The gradients are those of the magnetic state, whose order, uneven filling of the orbitals or slight distortion can give a site a gradient or an asymmetry that the structure's symmetry forbids. Where it makes a site's atoms differ, the largest is given. An NQR line leaves out the hyperfine field of that order, which would split it.", "The remaining notes are on the crystal's structure and ground state.", "In our tests on ten oxides and oxychlorides of divalent Cu, the gap in r²SCAN with a U missed measured ones by 0.4 eV on average, and was from 1.0 too narrow to 0.4 too wide.", "r²SCAN+U can choose the wrong magnetic order, or give one to a crystal that really has none.", "Where Cu is beyond divalent, the gap and the moments can be false: r²SCAN with a U gave both to LaCuO₃, whose films are paramagnetic metals (Wang et al., arXiv:2504.07369, 2025)."], "caution": "Some of these results are doubtful; see the notes after them.", "structure": {"cell": {"a": 9.749, "b": 5.607, "c": 8.873, "beta": 93.09}, "sites": [["Cu", "2a", 0, 0, 0], ["Cu", "2a", 0.3304, 0, 0.5026], ["Co", "2a", 0.4914, 0, 0.7796], ["Co", "4b", 0.0982, 0.2469, 0.2716], ["Mn", "2a", 0.8489, 0, 0.2737], ["Mn", "4b", 0.2398, 0.249, 0.7762], ["O", "2a", 0.0198, 0, 0.3813], ["O", "2a", 0.1552, 0, 0.1517], ["O", "2a", 0.1674, 0, 0.6549], ["O", "2a", 0.3279, 0, 0.886], ["O", "2a", 0.5216, 0, 0.3718], ["O", "2a", 0.6517, 0, 0.6673], ["O", "2a", 0.6769, 0, 0.1646], ["O", "2a", 0.8274, 0, 0.8799], ["O", "4b", 0.0786, 0.2593, 0.8809], ["O", "4b", 0.2599, 0.2535, 0.3808], ["O", "4b", 0.3954, 0.2166, 0.6502], ["O", "4b", 0.4354, 0.2731, 0.1532]], "relaxed_in": "r²SCAN+U (U = 3 eV on Cu, 2.3 eV on Co and 1.7 eV on Mn)", "starting_structure": "a calculated one from the Materials Project"}, "values": {"sites": {"Cu1": {"Vzz_1e21_V_per_m2": -2.01, "asymmetry": 0.36, "Vzz_axis": "towards a neighbouring O", "isotope": "63Cu", "quadrupole_coupling_size_MHz": 10.7, "highest_NQR_line_MHz": 5.47}, "Cu2": {"Vzz_1e21_V_per_m2": -10.3, "asymmetry": 0.02, "Vzz_axis": "at 88° to its shortest bond (to O)", "isotope": "63Cu", "quadrupole_coupling_size_MHz": 55.0, "highest_NQR_line_MHz": 27.5}, "Co1": {"Vzz_1e21_V_per_m2": -13.3, "asymmetry": 0.04, "isotope": "59Co", "quadrupole_coupling_size_MHz": 135, "highest_NQR_line_MHz": 29.0}, "Co2": {"Vzz_1e21_V_per_m2": -13.5, "asymmetry": 0.02, "isotope": "59Co", "quadrupole_coupling_size_MHz": 137, "highest_NQR_line_MHz": 29.3}, "Mn1": {"Vzz_1e21_V_per_m2": -3.23, "asymmetry": 0.06, "isotope": "55Mn", "quadrupole_coupling_size_MHz": 25.7, "highest_NQR_line_MHz": 7.72}, "Mn2": {"Vzz_1e21_V_per_m2": 2.78, "asymmetry": 0.69, "isotope": "55Mn", "quadrupole_coupling_size_MHz": 22.2, "highest_NQR_line_MHz": 6.18}, "O1": {"Vzz_1e21_V_per_m2": -4.27, "asymmetry": 0.34, "isotope": "17O", "quadrupole_coupling_size_MHz": 2.64, "highest_NQR_line_MHz": 0.775}, "O2": {"Vzz_1e21_V_per_m2": -4.1, "asymmetry": 0.35, "isotope": "17O", "quadrupole_coupling_size_MHz": 2.54, "highest_NQR_line_MHz": 0.744}, "O3": {"Vzz_1e21_V_per_m2": 9.83, "asymmetry": 0.32, "isotope": "17O", "quadrupole_coupling_size_MHz": 6.09, "highest_NQR_line_MHz": 1.79}, "O4": {"Vzz_1e21_V_per_m2": -4.21, "asymmetry": 0.71, "isotope": "17O", "quadrupole_coupling_size_MHz": 2.61, "highest_NQR_line_MHz": 0.724}, "O5": {"Vzz_1e21_V_per_m2": 7.36, "asymmetry": 0.25, "isotope": "17O", "quadrupole_coupling_size_MHz": 4.56, "highest_NQR_line_MHz": 1.35}, "O6": {"Vzz_1e21_V_per_m2": -3.09, "asymmetry": 0.88, "isotope": "17O", "quadrupole_coupling_size_MHz": 1.91, "highest_NQR_line_MHz": 0.517}, "O7": {"Vzz_1e21_V_per_m2": -4.19, "asymmetry": 0.57, "isotope": "17O", "quadrupole_coupling_size_MHz": 2.59, "highest_NQR_line_MHz": 0.736}, "O8": {"Vzz_1e21_V_per_m2": -7.46, "asymmetry": 0.45, "isotope": "17O", "quadrupole_coupling_size_MHz": 4.62, "highest_NQR_line_MHz": 1.34}, "O9": {"Vzz_1e21_V_per_m2": -7.24, "asymmetry": 0.55, "isotope": "17O", "quadrupole_coupling_size_MHz": 4.48, "highest_NQR_line_MHz": 1.28}, "O10": {"Vzz_1e21_V_per_m2": -7.36, "asymmetry": 0.73, "isotope": "17O", "quadrupole_coupling_size_MHz": 4.55, "highest_NQR_line_MHz": 1.26}, "O11": {"Vzz_1e21_V_per_m2": 7.59, "asymmetry": 0.84, "isotope": "17O", "quadrupole_coupling_size_MHz": 4.7, "highest_NQR_line_MHz": 1.28}, "O12": {"Vzz_1e21_V_per_m2": -4.79, "asymmetry": 0.53, "isotope": "17O", "quadrupole_coupling_size_MHz": 2.96, "highest_NQR_line_MHz": 0.847}}}, "ground_state": {"method": "r²SCAN+U", "program": "dft", "energy_above_hull_meV_per_atom": 207, "magnetic_order": "antiferromagnetic"}, "notes_on_the_results": {"notes": ["By Löwdin's projections, Cu1's d orbitals hold 9.05 electrons, and dxy + dx²−y² − (dxz + dyz)/2 − dz² is −0.01, with z along the axis of Vzz; Cu2's d orbitals hold 9.14 electrons, and dxy + dx²−y² − (dxz + dyz)/2 − dz² is −0.45, with z along the axis of Vzz. These counts move charge from anions to cations, so they compare only between sites with like neighbours, and to about 0.03 electron. A positive imbalance makes Vzz more positive, but uneven p orbitals, which aren't counted, often outweigh it.", "Where the asymmetry is near 1, Vzz's sign and axis say little.", "The remaining notes are on the crystal's structure and ground state.", "One compound that might be among its lowest competing phases, Cu₂Co₃MnO₈ (structure by analogy, space group P4_332, with 56 atoms in its primitive cell), went uncalculated, so the energy above the hull may be too low.", "The electrons with a U may settle in several states, and this is the lowest that a search found in this cell."]}, "run_times": {"this_property": ["r²SCAN+U single point with electric field gradients (48 atoms, 96 k-points, spin-polarised): 6.7 min on 16 vCPUs (AMD EPYC).", "r²SCAN+U single point (48 atoms, 96 k-points, spin-polarised): 7.8 min on 16 vCPUs (AMD EPYC).", "Together these used 3.9 vCPU-hours."]}}